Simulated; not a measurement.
{"formula": "EuNiGe2", "space_group": "Cmcm", "property": "magnetic ground state among collinear orders", "method": {"name": "r²SCAN", "program": "dft", "known_error": "On compounds whose moments are Eu's in our tests, it told rightly whether a magnet has a net moment or is an antiferromagnet in 40 of 65, gave a net moment to 25 of the 51 antiferromagnets, and gave moments to all 6 that have no magnetic order. Its competing phases and elements may have used one too. Put on one zero, their energies agreed within 0.13 meV per atom in nine of ten, but about one magnetic run in fifty ended in another state."}, "notes": ["The moments are spins alone, and a site's is that within a sphere whose radius is about 0.4 of its atom's shortest bond.", "r²SCAN puts Eu's filled 4f levels too high, which narrows the gap of a compound of divalent Eu or closes it, and its volume can be 5% too small. It also binds trivalent Eu too weakly, by about 0.6 eV for each Eu atom beyond its usual error, in our test against measurement.", "r²SCAN can choose the wrong magnetic order in a metal."], "caution": "Some of these results are doubtful; see the notes after them.", "values": {"magnetic_order": "antiferromagnetic", "kind_of_order_is_decided_in_this_method": true, "net_moment_μB_per_formula_unit": 0.0, "site_moments_μB": {"Eu": [6.72, -6.72], "Ni": [0.05, -0.05]}, "list_of_orders": [{"order": "the ground state's order (spins opposed in all of the Eu–Eu pairs at 4.16 Å, half at 4.19 Å, all at 4.28 Å and half at 5.63 Å)", "energy_meV_per_magnetic_atom": -18.2}, {"order": "spins opposed in all of the Eu–Eu pairs at 4.16 Å, half at 4.19 Å, none at 4.28 Å and half at 5.63 Å", "energy_meV_per_magnetic_atom": -12.9}, {"order": "spins opposed in none of the Eu–Eu pairs at 4.16 Å, all at 4.19 Å, all at 4.28 Å and half at 5.63 Å", "energy_meV_per_magnetic_atom": -12.7}, {"order": "spins opposed in none of the Eu–Eu pairs at 4.16 Å, none at 4.19 Å, all at 4.28 Å and half at 5.63 Å", "energy_meV_per_magnetic_atom": -8.1}, {"order": "parallel spins", "energy_meV_per_magnetic_atom": 0}]}, "structure": {"cell": {"a": 4.279, "b": 16.82, "c": 4.162}, "sites": [["Eu", "4c", 0, 0.1082, 0.25], ["Ni", "4c", 0, 0.318, 0.25], ["Ge", "4c", 0, 0.4564, 0.25], ["Ge", "4c", 0, 0.75, 0.25]], "relaxed_in": "r²SCAN", "starting_structure": "a calculated one from the Materials Project"}, "ground_state": {"method": "r²SCAN", "program": "dft", "energy_above_hull_meV_per_atom": 0}, "notes_on_the_results": {"notes": ["By their coarse meshes of k-points, the list's energies can be several meV off.", "Spins are opposed in all of the Eu–Eu pairs at 4.16 Å and in half at 4.19 Å.", "This is the lowest state found from eight collinear starts. The list's distances and energies, per Eu, are from rougher runs with fewer k-points, on the structure relaxed from parallel spins. With the full k-points, and relaxed only where that promised a gain, this state lies 18.5 meV per Eu below parallel spins. Relaxing this order promised next to no gain, so its structure is the one to which the parallel start relaxed. The list leaves out further states, from −7.2 up."]}}